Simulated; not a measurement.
{"formula": "NbRh3", "space_group": "Pm-3m", "property": "relaxed structure and ground state", "method": {"name": "PBEsol", "program": "dft", "in_general": "The crystal is relaxed with density functional theory in a plane-wave PAW code, using PBEsol, a GGA functional, with spin. DFT starts from a learned potential's guess (PET-MAD or PET-OMat) where that lies near the starting structure, and from the starting structure too where the guess goes far. A few collinear magnetic orders are tried wherever a moment survives, and the relaxation keeps the starting symmetry unless such an order lowers it. All this is at 0 K, for perfectly ordered crystals, without zero-point energy, spin–orbit coupling, a Hubbard U or long-range dispersion forces."}, "structure": {"cell": {"a": 3.845}, "sites": [["Nb", "1a", 0, 0, 0], ["Rh", "3c", 0, 0.5, 0.5]], "relaxed_in": "PBEsol", "starting_structure": "a measured one from the Crystallography Open Database", "before_relaxation": {"space_group": "Pm-3m", "cell": {"a": 3.857}, "sites": [["Nb", "1a", 0, 0, 0], ["Rh", "3c", 0, 0.5, 0.5]]}}, "values": {"volume_Å3_per_atom": 14.21, "density_g_per_cm3": 11.73, "formation_energy_eV_per_atom": -0.547, "band_gap_eV": 0.0, "magnetic_order": "none"}, "measured": ["Measured at an unlisted temperature: a = 3.857 Å (Transactions of the Metallurgical Society of AIME 230, 1250, 1964; COD 1539040). The relaxed volume is 0.9% smaller."], "notes_on_the_results": {"notes": ["Relaxed NbRh₃: space group Pm-3m, 4 atoms in the primitive cell, 14.21 Å³ per atom, 11.73 g/cm³", "Neighbours: Nb has 12 Rh at 2.72 Å [cuboctahedron]. Rh has 4 Nb at 2.72 Å and 8 Rh at 2.72 Å [cuboctahedron]. The shortest Nb–Nb distance is 3.85 Å.", "Formation energy: −0.547 eV per atom, from bcc Nb (space group Im-3m) and fcc Rh (space group Fm-3m).", "Magnetism: no moments. No lower state came from starting with parallel spins.", "Band gap (PBEsol): none, so it is a metal. The density of states at the Fermi level, averaged over about 0.1 eV, is 0.52 per eV per atom."]}, "run_times": {"this_calculation": ["PBEsol single point, 4 runs (4 atoms): from 3 s to 6 s (both of those: 9×9×9 k-mesh, spin-polarised, light settings) on 4 vCPUs, summing to 18 s.", "PBEsol relaxation, 2 runs (4 atoms): 6 s (3,456 k-points, 4 steps) and 9 s (686 k-points, 5 steps) on 4 vCPUs.", "PBEsol single point with band energies (4 atoms, 686 k-points, bands at 140 k-points): 11 s on 4 vCPUs (Intel Xeon).", "Together these used 2.9 vCPU-minutes."]}}